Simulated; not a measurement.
{"material": "amorphous SiO₂/largely crystalline HfO₂ with an oxide layer of 50% La and 50% Lu", "family": "dipole layers between amorphous silica and largely crystalline hafnia", "design": {"dopant": "La", "codopant": "Lu", "share": 50}, "added_cations_1e14_per_cm2": {"La": 3.63, "Lu": 3.63}, "method": "Learned potentials made this structure. NEP89 quenched the two films, and PET-MAD relaxed them, and then, with every mass set to 25 u, melted the middle of the stack at 5000 K, held it at 3200 K for 4.5 ps, cooled it to 1400 K in 9 ps and then to 100 K, and relaxed it. r²SCAN at 500 eV (PAW, Γ point, dipole correction) then relaxed it for up to 12 steps, towards 0.12 eV/Å. Atoms tagged 0 stayed where the potentials put them, and those tagged 2 moved as one body. The undoped stacks' and crystalline oxides' values were calculated beforehand in the DFT code, with the same PAW files. A threshold shift is the vacuum step of a blank, which is the same stack with a layer of HfO₂, less this stack's.", "check_against_measurements": "This method missed its check: for six elements, differences between mean shifts were 0.32 V off, where 0.25 was allowed and predicting no change gives 0.44. That supports a large change's direction, and not its size. The other quantities are unchecked. No measured shift was compared for Lu.", "limits": "There is no silicon channel, gate metal or fixed charge, and the layer was put at the interface by hand. The potentials have no explicit long-range electrostatics. PET-MAD's energies favour large dipoles more than r²SCAN's do, so it probably exaggerates differences between layers. The slab's free faces can set its gap. The melt's height is fixed by an assumed volume for each oxide, which the added thickness mostly repeats.", "note": "This is one small glass. Its step scatters from glass to glass by 0.6 to 1.2 V, depending on the layer, so only the mean of many is a prediction. A state's shares are as the DFT code divides it among the atoms, and another division would give other shares.", "zero_of_the_shifts": "The blank only adds HfO₂ to HfO₂, which should shift nothing, yet its vacuum step lies 0.26 ± 0.05 V from that of the stack with no layer, for an unknown cause. So the zero of these shifts is unsure by about that much, and those from the blank were mostly more negative than the measured ones.", "threshold_shift_of_all_cells_V": {"mean": -0.413, "standard_error": 0.068, "cells": 128, "mean_from_the_stack_with_no_layer": -0.148}, "r2SCAN": {"vacuum_step_hafnia_less_silica_eV": -2.676, "slab_gap_eV": 2.726, "highest_filled_state_shares": {"Si": 0.03, "O": 0.93, "Hf": 0.0, "La": 0.0, "Lu": 0.04}, "lowest_empty_state_shares": {"Si": 0.0, "O": 0.45, "Hf": 0.55, "La": 0.0, "Lu": 0.0}, "threshold_shift_V": 1.409, "largest_force_left_eV_per_angstrom": 0.111, "dopants": {"La": {"effective_coordination_number": 4.66, "oxygen_bond_angstrom": 2.391, "share_of_its_oxygens_on_Si": 0.5, "share_of_its_oxygens_on_Hf": 0.39}, "Lu": {"effective_coordination_number": 5.26, "oxygen_bond_angstrom": 2.206, "share_of_its_oxygens_on_Si": 0.57, "share_of_its_oxygens_on_Hf": 0.48}}, "Si_O_Si_bridges": 39, "oxygens_on_one_Si": 18, "O_O_bonds": 0}, "structure_from_the_learned_potentials": {"cell_angstrom": [10.5, 10.5, 29.0], "elements": "Si O Si O O O O O O Si O O Si O O O Si O O O Si O O O Si O O O O O Si O Si Si Si Si Si Si O O O O O Si Si O O O Si O O Si O Si Si O O Si O Si O O O O Si O O O O O Si O O O O Hf O O O O Hf O O Hf O Hf Hf O O O O O Hf O Hf O Hf O Hf Hf Hf O Hf O Hf O Hf O Hf O O Hf O O Hf O Hf O O O O O O Hf Hf Hf Hf O O O O Hf O O O O O O O O O Hf O O O O La O O O O O Lu Lu O O Lu Lu La La O O La O", "tags": "11010110011110111000000011111010111100011100100100101001100110111001000112222112122212121111211211121212221122211211221112111221122222221111221211111111111111111111", "positions_angstrom": [[9.766, 2.919, 14.766], [7.848, 9.952, 12.875], [9.562, 9.841, 6.327], [0.476, 8.908, 12.056], [8.583, 8.67, 5.719], [10.484, 3.641, 13.492], [10.194, 6.31, 13.861], [3.155, 3.699, 7.882], [9.185, 4.072, 5.622], [1.212, 3.829, 16.606], [3.075, 0.506, 9.632], [9.239, 0.124, 10.803], [7.004, 7.594, 9.536], [2.905, 9.26, 7.615], [3.005, 8.358, 10.077], [5.364, 3.213, 9.601], [2.463, 9.566, 9.161], [1.441, 1.63, 7.318], [7.373, 2.01, 5.802], [2.531, 6.176, 7.332], [7.741, 3.559, 6.253], [5.068, 5.57, 7.612], [2.299, 7.861, 5.392], [6.284, 1.317, 8.073], [2.276, 1.606, 10.528], [1.5, 2.737, 9.628], [7.674, 6.139, 9.924], [8.028, 5.842, 16.351], [7.446, 8.815, 10.511], [8.574, 0.166, 7.344], [7.273, 9.014, 14.017], [7.752, 3.458, 7.909], [3.977, 7.119, 10.451], [6.743, 2.717, 8.974], [5.03, 0.161, 14.804], [7.713, 10.261, 11.25], [7.122, 0.737, 6.817], [2.515, 6.272, 5.714], [0.587, 4.054, 7.338], [5.422, 7.44, 9.812], [6.175, 0.529, 15.969], [3.475, 5.736, 9.716], [2.121, 0.061, 5.414], [1.067, 1.28, 5.749], [7.871, 4.8, 10.874], [4.037, 5.784, 5.238], [10.129, 0.573, 5.414], [0.871, 9.671, 9.516], [3.575, 5.255, 8.166], [0.416, 9.106, 6.839], [10.128, 3.938, 16.106], [7.108, 8.424, 6.418], [9.332, 5.043, 11.572], [5.492, 5.781, 6.051], [1.964, 9.177, 6.289], [5.641, 9.267, 14.165], [6.721, 4.697, 12.017], [1.657, 3.068, 8.054], [7.347, 8.009, 7.977], [10.389, 5.142, 12.765], [1.456, 5.327, 12.354], [6.373, 9.893, 6.258], [3.94, 7.041, 12.066], [2.301, 3.844, 15.356], [0.248, 10.089, 10.984], [0.985, 2.749, 5.04], [1.237, 5.369, 5.166], [7.778, 3.281, 10.246], [6.233, 7.219, 5.785], [6.572, 4.59, 5.725], [0.334, 4.105, 5.737], [7.54, 7.441, 13.878], [5.202, 1.564, 13.979], [2.344, 8.221, 22.14], [0.581, 3.287, 23.955], [4.093, 7.107, 22.426], [5.838, 5.701, 21.941], [1.452, 4.356, 19.794], [4.383, 1.81, 20.251], [7.597, 0.48, 23.892], [5.811, 10.174, 20.052], [4.089, 3.291, 23.953], [0.587, 0.478, 23.898], [4.086, 1.856, 22.428], [0.448, 1.972, 20.357], [0.593, 7.104, 22.433], [9.294, 7.952, 19.542], [7.584, 3.29, 23.951], [7.417, 1.757, 20.318], [5.981, 8.351, 18.268], [2.252, 0.261, 18.583], [7.542, 7.17, 20.312], [9.335, 4.44, 23.528], [2.203, 8.006, 18.449], [5.795, 2.678, 18.975], [2.331, 0.444, 21.943], [9.232, 0.955, 19.664], [8.96, 8.283, 17.648], [5.79, 6.572, 19.427], [2.335, 4.439, 23.528], [2.066, 9.396, 19.936], [5.836, 2.972, 22.133], [7.487, 9.836, 17.408], [4.085, 5.731, 23.894], [0.583, 1.854, 22.426], [4.099, 8.539, 23.955], [3.829, 4.905, 16.446], [9.382, 5.685, 19.012], [5.838, 4.441, 23.522], [7.592, 8.54, 23.953], [5.843, 8.224, 22.131], [2.327, 6.138, 19.322], [6.566, 4.739, 18.995], [9.336, 5.7, 21.947], [10.06, 4.245, 20.253], [9.199, 3.095, 18.948], [9.346, 9.692, 23.524], [9.346, 8.222, 22.139], [1.338, 2.463, 17.415], [0.702, 7.152, 20.295], [0.684, 8.534, 15.396], [0.597, 8.537, 23.96], [5.456, 4.269, 15.515], [6.436, 2.558, 15.385], [8.226, 4.54, 17.709], [7.588, 1.856, 22.422], [5.846, 9.689, 23.523], [7.861, 9.703, 19.628], [4.016, 6.68, 20.358], [5.84, 0.447, 21.941], [7.584, 5.732, 23.9], [7.592, 7.107, 22.427], [4.089, 0.48, 23.896], [2.334, 2.968, 22.143], [9.341, 0.447, 21.936], [2.329, 5.696, 21.945], [7.031, 2.867, 17.285], [4.146, 3.348, 18.034], [4.221, 6.162, 18.004], [1.817, 5.163, 17.392], [0.587, 5.729, 23.905], [2.344, 9.69, 23.528], [10.48, 9.683, 19.76], [9.335, 2.974, 22.134], [6.638, 0.932, 11.097], [9.023, 0.586, 17.679], [3.895, 8.396, 16.898], [10.451, 1.515, 15.002], [3.599, 10.244, 15.409], [3.265, 2.324, 11.573], [8.022, 9.296, 15.471], [3.777, 6.619, 15.365], [2.429, 2.323, 19.239], [9.198, 7.364, 15.459], [4.075, 9.34, 20.154], [8.164, 2.946, 14.591], [5.466, 2.753, 11.633], [2.452, 3.594, 13.1], [1.709, 7.681, 13.36], [0.675, 0.043, 16.522], [4.363, 4.175, 13.05], [1.155, 0.883, 11.46], [5.536, 6.034, 13.503], [5.949, 0.663, 18.385]]}, "structure_after_r2SCAN": {"cell_angstrom": [10.5, 10.5, 29.0], "elements": "Si O Si O O O O O O Si O O Si O O O Si O O O Si O O O Si O O O O O Si O Si Si Si Si Si Si O O O O O Si Si O O O Si O O Si O Si Si O O Si O Si O O O O Si O O O O O Si O O O O Hf O O O O Hf O O Hf O Hf Hf O O O O O Hf O Hf O Hf O Hf Hf Hf O Hf O Hf O Hf O Hf O O Hf O O Hf O Hf O O O O O O Hf Hf Hf Hf O O O O Hf O O O O O O O O O Hf O O O O La O O O O O Lu Lu O O Lu Lu La La O O La O", "tags": "11010110011110111000000011111010111100011100100100101001100110111001000112222112122212121111211211121212221122211211221112111221122222221111221211111111111111111111", "positions_angstrom": [[9.868, 2.758, 14.613], [7.861, 9.88, 12.841], [9.562, 9.841, 6.327], [0.419, 8.895, 12.019], [8.583, 8.67, 5.719], [10.529, 3.53, 13.343], [10.221, 6.165, 13.749], [3.155, 3.699, 7.882], [9.185, 4.072, 5.622], [1.301, 3.659, 16.479], [3.05, 0.465, 9.596], [9.202, 0.102, 10.75], [6.997, 7.54, 9.509], [2.905, 9.26, 7.615], [2.967, 8.333, 10.093], [5.366, 3.205, 9.585], [2.434, 9.528, 9.147], [1.441, 1.63, 7.318], [7.373, 2.01, 5.802], [2.531, 6.176, 7.332], [7.741, 3.559, 6.253], [5.068, 5.57, 7.612], [2.299, 7.861, 5.392], [6.284, 1.317, 8.073], [2.263, 1.559, 10.488], [1.508, 2.734, 9.633], [7.616, 6.058, 9.885], [8.111, 5.677, 16.266], [7.469, 8.716, 10.521], [8.574, 0.166, 7.344], [7.318, 8.875, 13.932], [7.752, 3.458, 7.909], [3.974, 7.107, 10.417], [6.736, 2.702, 8.941], [5.056, -0.012, 14.721], [7.702, 10.184, 11.217], [7.122, 0.737, 6.817], [2.515, 6.272, 5.714], [0.587, 4.054, 7.338], [5.407, 7.446, 9.776], [6.215, 0.336, 15.87], [3.467, 5.719, 9.717], [2.121, 0.061, 5.414], [1.067, 1.28, 5.749], [7.881, 4.711, 10.809], [4.037, 5.784, 5.238], [10.129, 0.573, 5.414], [0.841, 9.629, 9.483], [3.575, 5.255, 8.166], [0.416, 9.106, 6.839], [10.214, 3.762, 15.973], [7.108, 8.424, 6.418], [9.371, 4.957, 11.431], [5.492, 5.781, 6.051], [1.964, 9.177, 6.289], [5.672, 9.075, 14.106], [6.789, 4.581, 12.003], [1.657, 3.068, 8.054], [7.347, 8.009, 7.977], [10.421, 5.032, 12.625], [1.474, 5.253, 12.196], [6.373, 9.893, 6.258], [3.96, 7.006, 12.034], [2.388, 3.667, 15.234], [0.21, 10.067, 10.938], [0.985, 2.749, 5.04], [1.237, 5.369, 5.166], [7.784, 3.176, 10.216], [6.233, 7.219, 5.785], [6.572, 4.59, 5.725], [0.334, 4.105, 5.737], [7.61, 7.313, 13.768], [5.219, 1.387, 13.898], [2.47, 7.997, 21.992], [0.707, 3.063, 23.807], [4.218, 6.883, 22.278], [5.964, 5.477, 21.793], [1.579, 4.141, 19.655], [4.504, 1.599, 20.119], [7.723, 0.256, 23.744], [5.925, 9.95, 19.909], [4.214, 3.067, 23.805], [0.713, 0.254, 23.749], [4.212, 1.632, 22.28], [0.587, 1.743, 20.214], [0.718, 6.88, 22.285], [9.404, 7.737, 19.392], [7.71, 3.066, 23.803], [7.543, 1.55, 20.18], [6.077, 8.164, 18.146], [2.367, 0.06, 18.435], [7.652, 6.95, 20.169], [9.461, 4.216, 23.38], [2.34, 7.796, 18.328], [5.919, 2.473, 18.831], [2.457, 0.22, 21.795], [9.365, 0.74, 19.518], [9.047, 8.075, 17.519], [5.905, 6.355, 19.258], [2.46, 4.215, 23.38], [2.183, 9.204, 19.787], [5.962, 2.748, 21.985], [7.595, 9.661, 17.287], [4.211, 5.507, 23.746], [0.708, 1.63, 22.278], [4.225, 8.315, 23.807], [3.943, 4.683, 16.295], [9.496, 5.473, 18.858], [5.964, 4.217, 23.374], [7.718, 8.316, 23.804], [5.969, 8.0, 21.983], [2.46, 5.923, 19.17], [6.682, 4.518, 18.857], [9.462, 5.476, 21.799], [10.181, 4.055, 20.092], [9.313, 2.885, 18.828], [9.472, 9.468, 23.376], [9.472, 7.998, 21.991], [1.437, 2.296, 17.291], [0.822, 6.918, 20.154], [0.779, 8.355, 15.282], [0.723, 8.313, 23.812], [5.587, 4.074, 15.41], [6.526, 2.354, 15.248], [8.344, 4.317, 17.549], [7.714, 1.632, 22.274], [5.971, 9.465, 23.375], [7.982, 9.489, 19.505], [4.15, 6.462, 20.216], [5.966, 0.223, 21.793], [7.71, 5.508, 23.752], [7.718, 6.883, 22.279], [4.215, 0.256, 23.748], [2.46, 2.744, 21.995], [9.467, 0.223, 21.788], [2.455, 5.472, 21.797], [7.144, 2.64, 17.142], [4.259, 3.134, 17.897], [4.337, 5.931, 17.867], [1.903, 4.989, 17.261], [0.712, 5.505, 23.757], [2.47, 9.466, 23.38], [10.598, 9.456, 19.613], [9.461, 2.75, 21.986], [6.592, 0.819, 11.089], [9.153, 0.377, 17.55], [4.008, 8.175, 16.749], [10.623, 1.388, 14.83], [3.619, 10.076, 15.328], [3.299, 2.205, 11.533], [8.092, 9.14, 15.37], [3.892, 6.412, 15.259], [2.558, 2.122, 19.09], [9.271, 7.213, 15.349], [4.184, 9.129, 20.042], [8.266, 2.713, 14.478], [5.495, 2.659, 11.592], [2.479, 3.524, 12.975], [1.722, 7.582, 13.172], [0.854, -0.124, 16.318], [4.392, 4.083, 13.001], [1.122, 0.858, 11.409], [5.586, 5.952, 13.403], [6.072, 0.461, 18.263]]}, "run_times": ["melt and quench of 2 cells with the learned potential PET-MAD, 64 runs (164 atoms): 2,017 to 5,329 s each on 4 vCPUs (AMD EPYC, Intel Xeon).", "r²SCAN relaxation, 128 runs (164 atoms): 129 to 757 s each on 16 vCPUs (AMD EPYC, Intel Xeon).", "HSE06 single point, 4 runs (164 atoms): 446 to 732 s each on 16 vCPUs (AMD EPYC, Intel Xeon)."]}